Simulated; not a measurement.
{"formula": "La2AuZn4Si3", "space_group": "P-4m2", "property": "plasma frequency and Fermi velocity", "method": {"name": "r²SCAN", "program": "The DFT code and BoltzTraP2 26.3.1", "known_error": "In our tests on 28 metals, its plasma frequencies missed the measured ones by 13% in the median and were mostly too high, most of all in the magnets Fe and FeSn, at 1.7 and 2.6 times the measured."}, "notes": ["BoltzTraP2 interpolated the bands from 702 irreducible k-points. The sums over the Fermi surface are at 300 K, without spin–orbit coupling. The plasma frequency is Drude's, unscreened. All electrons are taken to have one mean free path λ, which isn't calculated. Correlations that make electrons heavier are left out."], "structure": {"cell": {"a": 4.265, "c": 10.434}, "sites": [["La", "2g", 0, 0.5, 0.2525], ["Au", "1a", 0, 0, 0], ["Zn", "1c", 0.5, 0.5, 0.5], ["Zn", "1d", 0, 0, 0.5], ["Zn", "2g", 0, 0.5, 0.8654], ["Si", "1b", 0.5, 0.5, 0], ["Si", "2g", 0, 0.5, 0.6331]], "relaxed_in": "r²SCAN", "starting_structure": "a calculated one from the Alexandria database"}, "values": {"plasma_frequency_eV": 3.27, "rms_fermi_velocity_1e5_m_per_s": 5.94, "resistivity_times_mean_free_path_1e-16_ohm_m2": 30.9, "lowest_plasma_frequency_eV": 1.29, "highest_plasma_frequency_eV": 3.9, "resistivity_times_mean_free_path_along_best_axis_1e-16_ohm_m2": 22.5, "resistivity_times_mean_free_path_along_worst_axis_1e-16_ohm_m2": 125}, "ground_state": {"method": "r²SCAN", "program": "dft", "energy_above_hull_meV_per_atom": 49, "magnetic_order": "none"}, "notes_on_the_results": {"notes": ["The plasma frequency is 3.90 eV in the ab plane and 1.29 along c, with a root mean square of 3.27. On their own k-mesh, these sums have 0.22 states per eV and atom at the Fermi level.", "The resistivity times λ is 22.5 × 10⁻¹⁶ Ω m² in the ab plane and 125 along c, with a harmonic mean of 30.9."]}, "run_times": {"this_property": ["r²SCAN single point with band energies (10 atoms, 256 k-points, bands at 50 k-points): 71 s on 4 vCPUs (Intel Xeon).", "r²SCAN single point with band energies, 6 runs (10 atoms, 256 k-points): from 20 s (bands at 276 k-points) to 49 s (bands at 320 k-points) on 16 vCPUs (Intel Xeon), summing to 3.0 min.", "BoltzTraP2, band interpolation and Boltzmann transport, 4 runs (10 atoms, 4 bands): from 4 s (50 irreducible k-points) to 7 s (702 irreducible k-points) on 4 vCPUs (Intel Xeon), summing to 21 s.", "Together these used 54 vCPU-minutes."]}}